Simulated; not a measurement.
{"formula": "SrSiO3", "space_group": "Pm-3m", "property": "Bader charges", "method": {"name": "r²SCAN, with Bader's analysis of the density", "program": "our DFT code", "known_error": "In our tests on over 100 crystals, our DFT code's and VASP's mean charges of an element differed by 0.01 e in the median, and by about 0.3 e at most, in perchlorates, where our DFT code's match a calculation with all the electrons."}, "notes": ["A Bader charge is not an oxidation state: in a salt it's usually smaller, and in an alloy it also counts how the atoms share the space.", "Our own script averages the atoms' charges, and gives any maximum of the density on a bond between two like atoms of a non-metal or metalloid to those atoms.", "The remaining notes are on the crystal's structure and ground state.", "The gap in r²SCAN is typically 20 to 30% too narrow, by our tests."], "caution": "The crystal's structure or ground state is in some doubt; see the notes after the results.", "structure": {"cell": {"a": 3.658}, "sites": [["Sr", "1a", 0, 0, 0], ["Si", "1b", 0.5, 0.5, 0.5], ["O", "3c", 0, 0.5, 0.5]], "relaxed_in": "r²SCAN", "starting_structure": "a calculated one from the Materials Project"}, "values": {"mean_charges_e": {"Sr": 1.6, "Si": 3.32, "O": -1.64}, "mean_basin_volumes_Å3": {"Sr": 13.2, "Si": 2.7, "O": 11.0}}, "ground_state": {"method": "r²SCAN", "program": "our DFT code", "energy_above_hull_meV_per_atom": 278, "magnetic_order": "none"}, "notes_on_the_results": {"notes": ["The remaining notes are on the crystal's structure and ground state.", "The crystal lies 278 meV per atom above another structure of this formula, a measured one (COD 2006166) in space group C2/c."]}, "run_times": {"this_property": ["Our DFT code, r²SCAN single point with Bader charges (5 atoms, 686 k-points): 5 s on 4 vCPUs (AMD EPYC)."]}}